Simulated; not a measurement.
{"formula": "K2InTiCl6", "space_group": "P-1", "property": "relaxed structure and formation energy", "method": {"name": "r²SCAN+U+rVV10 (U = 1.4 eV on Ti)", "program": "dft", "known_error": "On oxides and halides with a U in our tests, it missed measured formation enthalpies by 0.03 eV per atom and volumes by 2% on average. Its competing phases and elements may have used any of our builds. Put on one zero, their energies agreed within 0.13 meV per atom in nine of ten, but about one magnetic run in fifty ended in another state."}, "notes": ["A learned potential took the relaxation's first steps, and DFT finished it. No distortion of lower symmetry was looked for, except any that an order of spins or orbitals brings, so the crystal may be unstable against one.", "The hull is built from a list of measured and predicted phases of these elements, in the same method. Most of those were relaxed by a learned potential and then loosely by DFT, which in a few left the potential's cell as it was.", "The energies of the metals with a U, and of O₂, F₂ and Cl₂, each have a shift that is fitted to measured formation enthalpies.", "A label such as Cl1 counts that element's sites, in the structure's order.", "The formation energy is relative to bcc K, fcc In, Ti's fitted energy and Cl₂'s fitted energy.", "Our list of phases has no other structure of this formula, so none was compared.", "In our tests on five chlorides and bromides, the gap in r²SCAN with a U was up to 1.5 eV too narrow.", "r²SCAN+U+rVV10 can choose the wrong magnetic order, or give one to a crystal that really has none.", "A U can give moments to a compound with one d electron that really has none, as it does the metal SrVO₃, and VO₂, whose ions really pair.", "With a U, an order of the d orbitals can distort a crystal far more than it really does."], "caution": "Some of these results are doubtful; see the notes after them.", "values": {"formation_energy_eV_per_atom": -1.843, "energy_above_hull_meV_per_atom": 39, "band_gap_eV": 1.67, "gap_is_direct": false, "least_direct_gap_eV": 1.75, "density_g_per_cm3": 2.65, "volume_Å3_per_atom": 28.46, "magnetic_order": "ferromagnetic", "kind_of_order_is_decided_in_this_method": false, "net_moment_μB_per_formula_unit": 1.0, "dimensions_of_bonding": 3, "is_polar": false, "nearest_neighbours_Å": {"Ti–Cl": 2.39, "In–Cl": 3.02, "K–Cl": 3.11}, "neighbours": {"K": "8 Cl at 3.11 to 3.63 Å", "In": "6 Cl (4 at 3.02 and 2 at 3.10 Å) [InCl₆ octahedron, angles 76 to 104°]", "Ti": "6 Cl (2 at 2.39, 2 at 2.46 and 2 at 2.48 Å) [TiCl₆ octahedron]", "Cl1": "1 Ti at 2.39 Å, 1 In at 3.02 Å and 2 K at 3.14 and 3.22 Å", "Cl2": "1 Ti at 2.46 Å, 1 In at 3.02 Å and 3 K (1 at 3.11, 1 at 3.34 and 1 at 3.59 Å)", "Cl3": "1 Ti at 2.48 Å, 1 In at 3.10 Å and 3 K (1 at 3.16, 1 at 3.59 and 1 at 3.63 Å)"}, "lowest_mixture_of_other_formulas": [{"formula": "K3TiCl6", "space_group": "P2_1/c", "share_of_atoms": 0.667, "formation_energy_eV_per_atom": -2.157, "structure_is_from": "the Materials Project"}, {"formula": "In7Cl9", "space_group": "Pa-3", "share_of_atoms": 0.178, "formation_energy_eV_per_atom": -1.074, "structure_is_from": "the Materials Project"}, {"formula": "TiCl3", "space_group": "P-1", "share_of_atoms": 0.133, "formation_energy_eV_per_atom": -1.898, "structure_is_from": "the Materials Project"}, {"formula": "In", "share_of_atoms": 0.022}], "energy_above_that_mixture_meV_per_atom": 39}, "structure": {"cell": {"a": 6.829, "b": 7.043, "c": 7.604, "alpha": 64.99, "beta": 63.79, "gamma": 65}, "sites": [["K", "2i", 0.269, 0.2312, 0.2689], ["In", "1a", 0, 0, 0], ["Ti", "1h", 0.5, 0.5, 0.5], ["Cl", "2i", 0.1707, 0.3722, 0.6582], ["Cl", "2i", 0.2748, 0.8123, 0.6424], ["Cl", "2i", 0.3933, 0.7218, 0.1848]], "relaxed_in": "r²SCAN+U+rVV10 (U = 1.4 eV on Ti)", "before_relaxation": {"source": "a calculated one from the Alexandria database", "space_group": "R3", "cell": {"a": 7.534, "c": 19.133}, "sites": [["K", "3a", 0, 0, 0], ["K", "3a", 0, 0, 0.489], ["In", "3a", 0, 0, 0.2147], ["Ti", "3a", 0, 0, 0.7045], ["Cl", "9b", 0.043, 0.425, 0.4413], ["Cl", "9b", 0.094, 0.7075, 0.2932]]}}, "notes_on_the_results": {"notes": ["Another state ties with parallel spins, which are shown by convention.", "The lowest orders that were compared lie within 1 meV per magnetic atom of each other, so in this method the crystal would order only below about 10 K, if at all, unless other pairs of spins couple more strongly.", "The crystal's relaxation moved far from the starting structure.", "The crystal's relaxation began in space group R3 with 10 atoms in the primitive cell, and didn't keep that symmetry.", "Through its 6 Cl, In shares corners with 6 Ti. Through its 6 Cl, Ti shares corners with 6 In. That count leaves out K.", "The magnetic order is undecided, since the lowest states are too close to rank with confidence.", "The gap depends on the order: in r²SCAN+U+rVV10 and on the same k-points, another state, with opposed spins and no net moment, has a gap that is 0.11 eV wider.", "Occupations of the d shells' natural orbitals, out of 1 for each spin, with U = 1.4 eV on Ti: Ti, majority 0.99, 0.28, 0.23, 0.11, 0.10 and minority 0.24, 0.21, 0.09 × 2, 0.06.", "The electrons with a U may settle in several states, and this is the lowest that a search found in this cell. The orbitals with a U have less symmetry than the starting structure, and the atoms were free to follow.", "The band gap is indirect, from the zone-boundary point k = (0, 0.5, 0.5) to the zone-boundary point k = (0, 0.5, 0). Both edges of the gap belong to the majority spin. The least direct gap within one spin lies at a point near k = (−0.1, 0.33, 0.5). Here k is in the reciprocal axes of the conventional cell."]}, "run_times": {"relaxation_and_ground_state": ["The learned potential PET-MAD, first guess at the structure, which DFT may not use (10 atoms): 21 s on 4 vCPUs (Intel Xeon).", "r²SCAN+U+rVV10 single point, 10 runs (10 atoms): from 12 s (3×3×3 k-mesh, spin-polarised, light settings) to 47 s (4×4×4 k-mesh, spin-polarised, light settings) on 4 vCPUs, summing to 4.5 min.", "r²SCAN+U+rVV10 single point, 12 runs (spin-polarised): from 7 s (20 atoms, 12 k-points, light settings) to 24 s (20 atoms, 32 k-points, light settings) on 16 vCPUs, summing to 2.7 min.", "r²SCAN+U+rVV10 search for the lowest filling of the orbitals, 3 runs (10 atoms, spin-polarised, light settings): from 2.8 min (12 k-points) to 7.7 min (2×2×2 k-mesh) on 4 vCPUs (Intel Xeon), summing to 14 min.", "r²SCAN+U+rVV10 relaxation, 7 runs (spin-polarised): from 15 s (10 atoms, 36 k-points, 2 steps) to 91 s (10 atoms, 3×3×3 k-mesh, 15 steps) on 16 vCPUs, summing to 5.0 min.", "r²SCAN+U+rVV10 single point with band energies, 2 runs (10 atoms, 144 k-points, spin-polarised): 14 s (bands at 67 k-points) and 20 s (bands at 155 k-points) on 16 vCPUs.", "Together these used 3.4 vCPU-hours."]}}